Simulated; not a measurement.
{"formula": "NbSe2", "space_group": "P-6m2", "property": "Bader charges", "method": {"name": "r²SCAN+rVV10, with Bader's analysis of the density", "program": "our DFT code", "known_error": "In our tests on over 100 crystals, our DFT code's and VASP's mean charges of an element differed by 0.01 e in the median, and by about 0.3 e at most, in perchlorates, where our DFT code's match a calculation with all the electrons."}, "notes": ["Sites are numbered by element in the order of the structure's list, and are given only where an element's atoms differ by 0.05 e or more.", "A Bader charge is not an oxidation state: in a salt it's usually smaller, and in an alloy it also counts how the atoms share the space.", "Our own script averages the atoms' charges, and gives any maximum of the density on a bond between two like atoms of a non-metal or metalloid to those atoms.", "Electrons between the atoms, as in an electride, count as an atom's unless the density has a maximum there.", "The remaining notes are on the crystal's structure and ground state.", "r²SCAN+rVV10 can give a metal moments that are too large, or that the real one lacks, and can choose the wrong order."], "caution": "The crystal's structure or ground state is in some doubt; see the notes after the results.", "values": {"mean_charges_e": {"Nb": 1.56, "Se": -0.78}, "charges_of_unlike_sites_e": {"Nb1": 1.52, "Nb2": 1.53, "Nb3": 1.59}, "mean_basin_volumes_Å3": {"Nb": 13.7, "Se": 26.5}}, "structure": {"cell": {"a": 3.481, "c": 25.451}, "sites": [["Nb", "1a", 0, 0, 0], ["Nb", "1d", "1/3", "2/3", 0.5], ["Nb", "2g", 0, 0, 0.2474], ["Se", "2g", 0, 0, 0.4346], ["Se", "2h", "1/3", "2/3", 0.1827], ["Se", "2i", "2/3", "1/3", 0.0653], ["Se", "2i", "2/3", "1/3", 0.3123]], "relaxed_in": "r²SCAN+rVV10", "starting_structure": "a calculated one from the Materials Project"}, "ground_state": {"method": "r²SCAN+rVV10", "program": "our DFT code", "energy_above_hull_meV_per_atom": 24, "magnetic_order": "ferromagnetic", "kind_of_order_is_decided_in_this_method": false}, "notes_on_the_results": {"notes": ["The remaining notes are on the crystal's structure and ground state.", "The crystal lies 24 meV per atom above another structure of this formula, a measured one (COD 1539310) in space group P6_3/mmc.", "The magnetic order is undecided, since the lowest states are too close to rank with confidence."]}, "run_times": {"this_property": ["Our DFT code, r²SCAN+rVV10 single point with Bader charges, 2 runs (12 atoms, 392 k-points, spin-polarised): 51 s to 3.7 min each on 16 vCPUs (AMD EPYC)."]}}